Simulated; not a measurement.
{"formula": "CaLaCuTe3", "space_group": "Cmcm", "property": "effective masses", "method": {"name": "r²SCAN+rVV10 without spin–orbit coupling or phonons, as the bare bands' conductivity masses, averaged over each edge's carriers at 300 K", "program": "The DFT code and BoltzTraP2 26.3.1", "known_error": "In our tests against HSE06 with spin–orbit coupling, r²SCAN's mean masses were 8% off for the electrons of 12 semiconductors and 13% off for the holes of nine, which were mostly too light."}, "notes": ["A carrier's mass is the harmonic mean over directions.", "The distance to the next band is the least at one k-point, among the states within 0.1 eV of the edge.", "Spin–orbit coupling on its heavy atoms can change the masses markedly.", "Coordinates of k are in the reciprocal axes of the conventional cell.", "The remaining notes are on the crystal's structure and ground state.", "r²SCAN+rVV10 puts Cu's and Ag's filled d levels too high, so such a compound's gap is typically 0.6 to 1.1 eV too narrow, and can close.", "With spin–orbit coupling a gap in r²SCAN+rVV10 is usually too narrow, so it needn't be nearer the real one than the gap without."], "structure": {"cell": {"a": 4.329, "b": 14.123, "c": 11.857}, "sites": [["Ca", "4c", 0, 0.243, 0.25], ["La", "4a", 0, 0, 0], ["Cu", "4c", 0, 0.5274, 0.25], ["Te", "4c", 0, 0.9144, 0.25], ["Te", "8f", 0, 0.3509, 0.5824]], "relaxed_in": "r²SCAN+rVV10", "starting_structure": "a calculated one from the Open Quantum Materials Database"}, "values": {"electron_mass_mₑ": 0.69, "electron_masses_by_direction_mₑ": {"along a": 0.37, "along c": 1.1, "along b": 1.4}, "electron_density_of_states_mass_mₑ": 1.0, "effective_density_of_conduction_states_at_300_K_per_cm3": 2.5e+19, "conduction_bottom_at": "zone-boundary point k = (0, 1, 0)", "distance_to_the_next_conduction_band_eV": 0.15, "hole_mass_mₑ": 0.95, "hole_masses_by_direction_mₑ": {"along c": 0.56, "along b": 1.4, "along a": 1.5}, "hole_density_of_states_mass_mₑ": 1.1, "effective_density_of_valence_states_at_300_K_per_cm3": 2.9e+19, "valence_top_at": "Γ", "distance_to_the_next_valence_band_eV": 0.0}, "ground_state": {"method": "r²SCAN+rVV10", "program": "dft", "energy_above_hull_meV_per_atom": 75, "magnetic_order": "none"}, "run_times": {"this_property": ["r²SCAN+rVV10 single point with band energies, 5 runs (12 atoms, 24 k-points): from 13 s (bands at 40 k-points) to 51 s (bands at 320 k-points) on 16 vCPUs (Intel Xeon), summing to 2.6 min.", "r²SCAN+rVV10 single point with band energies, 2 runs (12 atoms, 24 k-points): 21 s (bands at 1 k-point) and 49 s (bands at 26 k-points) on 4 vCPUs (Intel Xeon).", "BoltzTraP2, band interpolation and Boltzmann transport (12 atoms, 6 bands, 385 irreducible k-points): 14 s on 4 vCPUs (AMD EPYC).", "Together these used 47 vCPU-minutes."]}}